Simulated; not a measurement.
{"formula": "Sc2RhPd5", "space_group": "Pbam", "property": "optical response and colour of a metal", "method": {"name": "r²SCAN", "program": "dft", "known_error": "In our tests on 21 metals, its reflectance near 633 nm missed the measured one by 4 percentage points in the median, but by 19 to 28 in copper, TiN and AuAl₂, and in an earlier test by 38 in VN."}, "notes": ["The spectrum is that of independent particles, without local fields or spin–orbit coupling. The free electrons' damping isn't calculated, but taken as 0.1 eV. The transitions between bands are smeared by 0.1 eV, and their lifetimes, which would smooth peaks and dips, are left out.", "A reflectance is a flat surface's at normal incidence, and the colour is that of its mirror reflection in daylight. They and ε are means over polarisations. The film is free-standing and has that mean ε, and the sunlight is AM1.5G. The sphere is far smaller than the wavelength, and a value for a range is a mean over photon energy. The dip is the lowest clear local minimum from 390 to 750 nm, and its place is only rough.", "The lowest plasmon is taken as the first energy at which ε₁ rises through zero with an ε₂ under 2, or under 5 if that zero is sharp. The strongest peak of energy loss can lie far higher. Over 8 eV ε₁ often grazes zero, so the plasmon can be many eV wide, and another zero could have counted. Its energy hasn't been tested against measurement."], "structure": {"cell": {"a": 5.61, "b": 11.235, "c": 3.945}, "sites": [["Sc", "4g", 0.2432, 0.1217, 0], ["Rh", "2b", 0, 0, 0.5], ["Pd", "2d", 0, 0.5, 0.5], ["Pd", "4g", 0.249, 0.8752, 0], ["Pd", "4h", 0.0002, 0.2504, 0.5]], "relaxed_in": "r²SCAN", "starting_structure": "a calculated one from the Alexandria database"}, "values": {"unscreened_plasma_energy_of_free_electrons_eV": 4.02, "least_unscreened_plasma_energy_over_polarisations_eV": 3.71, "polarisation_of_plasmon_and_onset": "along a", "lowest_plasmon_eV": 9.09, "interband_onset_eV": null, "reflectance_percent": {"450 nm": 66, "550 nm": 57, "633 nm": 47, "650 nm": 46}, "permittivity_at_633_nm": {"ε1": 15, "ε2": 17}, "dip_in_reflectance": {"wavelength_nm": 680, "reflectance_percent": 45}, "interband_ε2": {"0.5 eV": 47, "0.75 eV": 35, "1 eV": 17, "1.25 eV": 14, "1.5 eV": 18, "2 eV": 19, "3 eV": 14, "5 eV": 7.5}, "colour_CIELAB": {"L*": 80, "a*": -4, "b*": -8, "C*": 9}, "sunlight_absorbed_by_an_opaque_piece_percent": 43, "daylight_through_a_10_nm_film_percent": 14, "width_of_hyperbolic_range_eV": 0.0, "absorption_of_a_small_sphere_in_water_um2_per_um3": {"400 to 700 nm": 9.3, "700 to 1350 nm": 6.7}, "mean_interband_ε2_from_800_to_2500_nm": 24}, "ground_state": {"method": "r²SCAN", "program": "dft", "energy_above_hull_meV_per_atom": 37, "magnetic_order": "none"}, "notes_on_the_results": {"notes": ["The free electrons' plasma energy is 4.02 eV (4.4 along a, 3.7 along b and 3.9 along c). The plasmon is given for light polarised along a, where the crystal conducts best. That polarisation's ε₁ first rises through zero at 1.23 eV, but with an ε₂ of 15 that is too damped to count as a plasmon. The lowest zero that is sharp, or has little loss, is the plasmon at 9.09 eV.", "Up to 8 eV, the mean ε₂ of the transitions between bands has local peaks of 35 at 2.4 eV and 17 at 4.0 eV. For light polarised along a, the ε₂ of the transitions between bands is already over 1 at 0.3 eV, the lowest energy that is looked at, so no onset is given. A clear window, in which it stays under 1 just above the plasmon, is looked for only where the plasmon lies under 5 eV.", "Between 0.5 and 5 eV, a small sphere of it in water absorbs with its most prominent peak at 1.16 eV, where its cross-section for each volume is 8.5 μm² per μm³ and ε is −0.93 + 14i for the polarisation that absorbs most. By 5 eV that cross-section has risen further, to 66. The sphere's plasmon needs ε₁ near −3.5 and a small ε₂.", "From 3.66 eV to 3.76 eV, ε₁ is negative for one polarisation and positive for another, and that is the widest of several such stretches. But to count as hyperbolic it has to be larger in size than ε₂ in both, and no such range is 0.05 eV wide. Within that stretch it comes nearest at 3.72 eV, where ε is 0.12 + 14i along a, −0.56 + 15i along b and −1.1 + 16i along c."]}, "run_times": {"this_property": ["r²SCAN single point with independent-particle optics (16 atoms, 240 k-points, 120-point k-mesh for the optics, 287 bands, k·p interpolation between the k-points): 9.7 min on 4 vCPUs (Intel Xeon)."]}}